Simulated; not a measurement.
{"formula": "C8H28Cu2N12O6S6", "space_group": "P-1", "property": "Bader charges", "method": {"name": "r²SCAN+rVV10, with Bader's analysis of the density", "program": "our DFT code", "known_error": "In our tests on over 100 crystals, our DFT code's and VASP's mean charges of an element differed by 0.01 e in the median, and by about 0.3 e at most, in perchlorates, where our DFT code's match a calculation with all the electrons."}, "notes": ["Sites are numbered by element in the order of the structure's list, and are given only where an element's atoms differ by 0.05 e or more.", "A Bader charge is not an oxidation state: in a salt it's usually smaller, and in an alloy it also counts how the atoms share the space.", "Our own script averages the atoms' charges, and gives any maximum of the density on a bond between two like atoms of a non-metal or metalloid to those atoms.", "The remaining notes are on the crystal's structure and ground state.", "r²SCAN+rVV10 puts Cu's and Ag's filled d levels too high, so such a compound's gap is typically 0.6 to 1.1 eV too narrow, and can close."], "structure": {"cell": {"a": 5.714, "b": 9.5, "c": 11.888, "alpha": 96.48, "beta": 92.31, "gamma": 102.47}, "sites": [["Cu", "2i", 0.0129, 0.047, 0.402], ["C", "2i", 0.0374, 0.1077, 0.8606], ["C", "2i", 0.0941, 0.3379, 0.2864], ["C", "2i", 0.3007, 0.2686, 0.6288], ["C", "2i", 0.4152, 0.5478, 0.98], ["O", "2i", 0.3023, 0.604, 0.053], ["O", "2i", 0.4127, 0.138, 0.0898], ["O", "2i", 0.4075, 0.5616, 0.8749], ["N", "2i", 0.0256, 0.2066, 0.9477], ["N", "2i", 0.0541, 0.4181, 0.2058], ["N", "2i", 0.1488, 0.3502, 0.6036], ["N", "2i", 0.2039, 0.0307, 0.8669], ["N", "2i", 0.3187, 0.3399, 0.3208], ["N", "2i", 0.4404, 0.3041, 0.7238], ["H", "2i", 0.0309, 0.3146, 0.5347], ["H", "2i", 0.1094, 0.4245, 0.6634], ["H", "2i", 0.1039, 0.7344, 0.0517], ["H", "2i", 0.1173, 0.5895, 0.8265], ["H", "2i", 0.1295, 0.2082, 0.0194], ["H", "2i", 0.1901, 0.4781, 0.1667], ["H", "2i", 0.2135, 0.954, 0.8018], ["H", "2i", 0.3185, 0.0467, 0.9371], ["H", "2i", 0.3502, 0.2733, 0.3779], ["H", "2i", 0.3666, 0.0891, 0.1562], ["H", "2i", 0.4266, 0.3877, 0.7833], ["H", "2i", 0.456, 0.3859, 0.2765], ["H", "2i", 0.4473, 0.7607, 0.2572], ["H", "2i", 0.5096, 0.2337, 0.1176], ["S", "2i", 0.145, 0.7628, 0.6523], ["S", "2i", 0.1637, 0.9205, 0.2568], ["S", "2i", 0.328, 0.117, 0.5385]], "relaxed_in": "r²SCAN+rVV10", "starting_structure": "a calculated one from the Materials Cloud three-dimensional crystals database, as copied in the data set Massive Atomic Diversity"}, "values": {"mean_charges_e": {"Cu": 0.49, "C": 1.22, "O": -1.26, "N": -1.32, "H": 0.5, "S": -0.22}, "charges_of_unlike_sites_e": {"C1": 1.04, "C2": 1.02, "C3": 1.07, "C4": 1.73, "O1": -1.26, "O2": -1.24, "O3": -1.29, "N1": -1.33, "N2": -1.35, "N3": -1.3, "N4": -1.33, "N5": -1.3, "N6": -1.33, "H1": 0.47, "H2": 0.45, "H3": 0.52, "H4": 0.51, "H5": 0.47, "H6": 0.5, "H7": 0.47, "H8": 0.51, "H9": 0.47, "H10": 0.59, "H11": 0.49, "H12": 0.47, "H13": 0.48, "H14": 0.61}, "mean_basin_volumes_Å3": {"Cu": 13.3, "C": 6.1, "O": 16.8, "N": 16.5, "H": 2.7, "S": 26.8}}, "ground_state": {"method": "r²SCAN+rVV10", "program": "our DFT code", "energy_above_hull_meV_per_atom": 53, "magnetic_order": "none"}, "notes_on_the_results": {"notes": ["The basins leave out 2% of the cell, where the density is under 0.001 electrons per bohr³."]}, "run_times": {"this_property": ["Our DFT code, r²SCAN+rVV10 single point with Bader charges (62 atoms, 80 k-points): 37 s on 16 vCPUs (AMD EPYC)."]}}